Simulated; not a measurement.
{"formula": "Mo3Rh2Pt2", "space_group": "P-1", "property": "electric field gradients and quadrupole couplings", "method": {"name": "r²SCAN", "program": "dft", "known_error": "These runs use's own PAW data, which differ from the ground state's."}, "notes": ["The gradients are for atoms at rest. Vzz is the tensor's principal value of largest size. A coupling is the size of eQVzz/h, for the isotope's tabulated quadrupole moment Q (Stone, IAEA, INDC(NDS)-0833, 2021). A site's number counts its element's sites in the structure's order.", "Spin–orbit coupling is left out, which can move the gradients at and beside Pt. In our tests it moved some heavy elements' by next to nothing, and Bi's in Bi₂Se₃ by over half.", "We haven't compared a gradient at Pt with measurement, so the known error doesn't cover it."], "caution": "Some of these results are doubtful; see the notes after them.", "values": {"sites": {"Mo1": {"Vzz_1e21_V_per_m2": 3.58, "asymmetry": 0.75, "isotope": "95Mo", "quadrupole_coupling_size_MHz": 1.91, "highest_NQR_line_MHz": 0.525}, "Mo2": {"Vzz_1e21_V_per_m2": -2.97, "asymmetry": 0.67, "isotope": "95Mo", "quadrupole_coupling_size_MHz": 1.58, "highest_NQR_line_MHz": 0.442}, "Rh": {"Vzz_1e21_V_per_m2": 0.83, "asymmetry": 0.9}, "Pt": {"Vzz_1e21_V_per_m2": 4.02, "asymmetry": 0.18, "Vzz_axis": "towards a neighbouring Mo"}}}, "structure": {"cell": {"a": 4.733, "b": 4.772, "c": 4.826, "alpha": 99.72, "beta": 99.98, "gamma": 98.79}, "sites": [["Mo", "1a", 0, 0, 0], ["Mo", "2i", 0.4142, 0.7136, 0.8404], ["Rh", "2i", 0.2846, 0.1405, 0.5746], ["Pt", "2i", 0.1531, 0.5723, 0.279]], "relaxed_in": "r²SCAN", "starting_structure": "a calculated one from the Alexandria database"}, "ground_state": {"method": "r²SCAN", "program": "dft", "energy_above_hull_meV_per_atom": 90, "magnetic_order": "none"}, "notes_on_the_results": {"notes": ["By Löwdin's projections in the DFT code, Pt's d orbitals hold 8.82 electrons, and dxy + dx²−y² − (dxz + dyz)/2 − dz² is +0.02, with z along the axis of Vzz. These counts move charge from anions to cations, so they compare only between sites with like neighbours, and to about 0.03 electron. A positive imbalance makes Vzz more positive, but uneven p orbitals, which aren't counted, often outweigh it.", "The gradient at Pt is what is left of large parts that cancel.", "At Mo1, Mo2 and Rh, a coarser mesh of k-points may change the gradient by up to a quarter, or by 0.04 × 10²¹ V/m² where it is small.", "Where the asymmetry is near 1, Vzz's sign and axis say little."]}, "run_times": {"this_property": ["r²SCAN single point with electric field gradients (7 atoms, 4,284 k-points): 82 s on 16 vCPUs (Intel Xeon).", "r²SCAN single point with electric field gradients on a coarser k-mesh as a check (7 atoms, 2,080 k-points): 25 s on 16 vCPUs (Intel Xeon).", "r²SCAN single point (7 atoms, 1,008 k-points): 19 s on 16 vCPUs (AMD EPYC).", "Together these used 34 vCPU-minutes."]}}